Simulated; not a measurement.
{"formula": "CaSn(AsO4)2", "space_group": "C2/m", "property": "spin–orbit splittings at the band edges", "method": {"name": "r²SCAN with spin–orbit coupling", "program": "dft", "known_error": "In our tests on 11 semiconductors with no atom heavier than tellurium, r²SCAN's split-off energies were typically 5% under the measured ones (in Carrier and Wei, arXiv:cond-mat/0403409), while its gaps are usually too narrow, and its spin splittings have had only one test against measurement (Sakano et al., arXiv:1205.3005)."}, "notes": ["The bands, and so the gap, were made self-consistent with spin–orbit coupling, with no atom moved.", "The crystal has an inversion, which with time reversal keeps every level twofold, so no band's spins are split.", "Coordinates of k are in the reciprocal axes of the conventional cell.", "The remaining notes are on the crystal's structure and ground state.", "The gap in r²SCAN is typically 20 to 30% too narrow, by our tests."], "values": {"r²SCAN_gap_without_the_coupling_eV": 3.18, "r²SCAN_gap_with_the_coupling_eV": 3.18, "valence_top_at": "zone-boundary point k = (0, 0, 0.5)", "conduction_bottom_at": "Γ", "valence_spin_splitting_meV": 0, "valence_spin_splitting_coefficient_α_eV_Å": 0, "conduction_spin_splitting_meV": 0, "conduction_spin_splitting_coefficient_α_eV_Å": 0}, "structure": {"cell": {"a": 8.125, "b": 5.541, "c": 7.226, "beta": 91.38}, "sites": [["Ca", "2a", 0, 0, 0], ["Sn", "2c", 0, 0, 0.5], ["As", "4i", 0.3638, 0, 0.7288], ["O", "4i", 0.2466, 0, 0.5331], ["O", "4i", 0.2788, 0, 0.9328], ["O", "8j", 0.0157, 0.2465, 0.2842]], "relaxed_in": "r²SCAN", "starting_structure": "a calculated one, made by putting other elements into a structure from the Materials Project or the Crystallography Open Database and relaxing it with the learned potential PET-OMat"}, "ground_state": {"method": "r²SCAN", "program": "dft", "energy_above_hull_meV_per_atom": 36, "magnetic_order": "none"}, "notes_on_the_results": {"notes": ["Without the coupling, neither edge is a threefold level that lies clear of the other bands, so no split-off energy is given."]}, "run_times": {"this_property": ["r²SCAN+SOC single point with band energies (12 atoms, 64 k-points, with a search for the band edges over many further k-points): 15 s on 16 vCPUs (AMD EPYC)."]}}